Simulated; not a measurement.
{"formula": "Na3Tl3PdO8", "space_group": "R-3m", "property": "electric field gradients and quadrupole couplings", "method": {"name": "r²SCAN", "program": "dft", "known_error": "In our tests on 74 crystals, 83 quadrupole couplings of various elements lay typically 10% from the measured ones, and within 25% four times in five, though small ones can be far off."}, "notes": ["The gradients are for atoms at rest. Vzz is the tensor's principal value of largest size. A coupling is the size of eQVzz/h, for the isotope's tabulated quadrupole moment Q (Stone, IAEA, INDC(NDS)-0833, 2021). A site's number counts its element's sites in the structure's order.", "Spin–orbit coupling is left out, which can move the gradients at and beside Tl. In our tests it moved some heavy elements' by next to nothing, and Bi's in Bi₂Se₃ by over half.", "We haven't compared a gradient at Tl with measurement, so the known error doesn't cover it.", "The remaining notes are on the crystal's structure and ground state.", "In our tests on compounds of Rh, Ir, Pd, Pt or Au with oxygen or a halogen, the gap in r²SCAN was typically 30 to 50% narrower than HSE06's, which may itself be too wide."], "structure": {"cell": {"a": 6.623, "c": 16.331}, "sites": [["Na", "9d", 0.5, 0, 0.5], ["Tl", "9e", 0.5, 0, 0], ["Pd", "3a", 0, 0, 0], ["O", "6c", 0, 0, 0.2576], ["O", "18h", 0.147, 0.853, 0.0677]], "relaxed_in": "r²SCAN", "starting_structure": "a calculated one from the Alexandria database"}, "values": {"sites": {"Na": {"Vzz_1e21_V_per_m2": -0.61, "asymmetry": 0.79, "Vzz_axis": "at 37° to its shortest bond (to O)", "isotope": "23Na", "quadrupole_coupling_size_MHz": 1.54, "highest_NQR_line_MHz": 0.848}, "Tl": {"Vzz_1e21_V_per_m2": 21.1, "asymmetry": 0.18}, "Pd": {"Vzz_1e21_V_per_m2": null}, "O1": {"Vzz_1e21_V_per_m2": -1.82, "asymmetry": 0.0, "isotope": "17O", "quadrupole_coupling_size_MHz": 1.13, "highest_NQR_line_MHz": 0.338}, "O2": {"Vzz_1e21_V_per_m2": 8.39, "asymmetry": 0.34, "isotope": "17O", "quadrupole_coupling_size_MHz": 5.19, "highest_NQR_line_MHz": 1.53}}}, "ground_state": {"method": "r²SCAN", "program": "dft", "energy_above_hull_meV_per_atom": 0, "magnetic_order": "none"}, "notes_on_the_results": {"notes": ["In 10²¹ V/m², Vzz comes out as −1.44 (asymmetry 0.00) at Pd. That isn't given as a value, since it's what is left of large parts that cancel, on which our codes have disagreed."]}, "run_times": {"this_property": ["r²SCAN single point with electric field gradients (15 atoms, 6×6×6 k-mesh): 15 s on 4 vCPUs (Intel Xeon)."]}}